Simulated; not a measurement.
{"formula": "Pd2AgGa8", "space_group": "C2/m", "property": "electric field gradients and quadrupole couplings", "method": {"name": "r²SCAN", "program": "our DFT code", "known_error": "In our tests on 74 crystals, 83 quadrupole couplings of various elements lay typically 10% from the measured ones, and within 25% four times in five, though small ones can be far off."}, "notes": ["The gradients are for atoms at rest. Vzz is the tensor's principal value of largest size. A coupling is the size of eQVzz/h, for the isotope's tabulated quadrupole moment Q (Stone, IAEA, INDC(NDS)-0833, 2021). A site's number counts its element's sites in the structure's order.", "The gradient at Pd is what is left of large parts that cancel. In our repeats of gradients over 0.3 × 10²¹ V/m² that passed our other checks, our DFT code's and VASP's sizes differed by over a quarter at 3 of 36 sites of Pd and 12 of 55 of Pt."], "caution": "Some of these results are doubtful; see the notes after them.", "values": {"sites": {"Pd": {"Vzz_1e21_V_per_m2": -0.86, "asymmetry": 0.68, "isotope": "105Pd", "quadrupole_coupling_size_MHz": 13.7, "highest_NQR_line_MHz": 3.83}, "Ag": {"Vzz_1e21_V_per_m2": -7.59, "asymmetry": 0.04}, "Ga1": {"Vzz_1e21_V_per_m2": -8.15, "asymmetry": 0.43, "Vzz_axis": "along its bonds to Ga and Pd", "isotope": "69Ga", "quadrupole_coupling_size_MHz": 33.7, "highest_NQR_line_MHz": 17.4}, "Ga2": {"Vzz_1e21_V_per_m2": -2.75, "asymmetry": 0.1, "Vzz_axis": "at 28° to its shortest bond (to Ga)", "isotope": "69Ga", "quadrupole_coupling_size_MHz": 11.4, "highest_NQR_line_MHz": 5.69}, "Ga3": {"Vzz_1e21_V_per_m2": 5.55, "asymmetry": 0.64, "Vzz_axis": "along c (towards a neighbouring Ga)", "isotope": "69Ga", "quadrupole_coupling_size_MHz": 22.9, "highest_NQR_line_MHz": 12.2}, "Ga4": {"Vzz_1e21_V_per_m2": 8.99, "asymmetry": 1.0, "isotope": "69Ga", "quadrupole_coupling_size_MHz": 37.2, "highest_NQR_line_MHz": 21.4}}}, "structure": {"cell": {"a": 12.415, "b": 4.37, "c": 9.326, "beta": 129.56}, "sites": [["Pd", "4i", 0.0713, 0, 0.7784], ["Ag", "2a", 0, 0, 0], ["Ga", "4i", 0.1429, 0, 0.586], ["Ga", "4i", 0.2111, 0, 0.3722], ["Ga", "4i", 0.2801, 0, 0.1407], ["Ga", "4i", 0.474, 0, 0.8042]], "relaxed_in": "r²SCAN", "starting_structure": "a calculated one from the Alexandria database"}, "ground_state": {"method": "r²SCAN", "program": "our DFT code", "energy_above_hull_meV_per_atom": 84, "magnetic_order": "none"}, "notes_on_the_results": {"notes": ["By Löwdin's projections, Ga1's p orbital along the axis of Vzz holds 0.76 electrons, and the two across it 0.60 each on average; Ga3's p orbital along the axis of Vzz holds 0.58 electrons, and the two across it 0.71 each on average; Ga4's p orbital along the axis of Vzz holds 0.52 electrons, and the two across it 0.72 each on average. These counts move charge from anions to cations, so they compare only between sites with like neighbours, and to about 0.03 electron. In our tests such counts followed large changes of a gradient, but not always those of about 10%.", "At Pd and Ag, a coarser mesh of k-points may change the gradient by up to a quarter, or by 0.04 × 10²¹ V/m² where it is small.", "Where the asymmetry is near 1, Vzz's sign and axis say little."]}, "run_times": {"this_property": ["Our DFT code, r²SCAN single point with electric field gradients, 2 runs (11 atoms): 9 s (480 k-points) and 12 s (1,029 k-points) on 16 vCPUs (AMD EPYC).", "Our DFT code, r²SCAN single point (11 atoms, 480 k-points): 32 s on 16 vCPUs (Intel Xeon).", "Together these used 14 vCPU-minutes."]}}